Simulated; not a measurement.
{"formula": "Sc5PdAg4", "space_group": "P4/mmm", "property": "electric field gradients and quadrupole couplings", "method": {"name": "r²SCAN", "program": "our DFT code", "known_error": "In our tests on 74 crystals, 83 quadrupole couplings of various elements lay typically 10% from the measured ones, and within 25% four times in five, though small ones can be far off."}, "notes": ["The gradients are for atoms at rest. Vzz is the tensor's principal value of largest size. A coupling is the size of eQVzz/h, for the isotope's tabulated quadrupole moment Q (Stone, IAEA, INDC(NDS)-0833, 2021). A site's number counts its element's sites in the structure's order.", "The gradient at Pd is what is left of large parts that cancel. In our repeats of gradients over 0.3 × 10²¹ V/m² that passed our other checks, our DFT code's and VASP's sizes differed by over a quarter at 3 of 36 sites of Pd and 12 of 55 of Pt."], "caution": "Some of these results are doubtful; see the notes after them.", "structure": {"cell": {"a": 3.384, "c": 17.023}, "sites": [["Sc", "1a", 0, 0, 0], ["Sc", "2g", 0, 0, 0.203], ["Sc", "2g", 0, 0, 0.4068], ["Pd", "1d", 0.5, 0.5, 0.5], ["Ag", "2h", 0.5, 0.5, 0.1007], ["Ag", "2h", 0.5, 0.5, 0.3044]], "relaxed_in": "r²SCAN", "starting_structure": "a calculated one from the Alexandria database"}, "values": {"sites": {"Sc1": {"Vzz_1e21_V_per_m2": 0.19, "asymmetry": 0.0, "Vzz_axis": "along c", "isotope": "45Sc", "quadrupole_coupling_size_MHz": 0.986, "highest_NQR_line_MHz": 0.211}, "Sc2": {"Vzz_1e21_V_per_m2": -0.25, "asymmetry": 0.0, "Vzz_axis": "along c", "isotope": "45Sc", "quadrupole_coupling_size_MHz": 1.32, "highest_NQR_line_MHz": 0.283}, "Sc3": {"Vzz_1e21_V_per_m2": 0.3, "asymmetry": 0.0, "Vzz_axis": "along c (towards a neighbouring Sc)", "isotope": "45Sc", "quadrupole_coupling_size_MHz": 1.6, "highest_NQR_line_MHz": 0.342}, "Pd": {"Vzz_1e21_V_per_m2": -0.83, "asymmetry": 0.0, "isotope": "105Pd", "quadrupole_coupling_size_MHz": 13.2, "highest_NQR_line_MHz": 3.96}, "Ag1": {"Vzz_1e21_V_per_m2": null}, "Ag2": {"Vzz_1e21_V_per_m2": 0.37, "asymmetry": 0.0}}}, "ground_state": {"method": "r²SCAN", "program": "our DFT code", "energy_above_hull_meV_per_atom": 2, "magnetic_order": "none"}, "notes_on_the_results": {"notes": ["In 10²¹ V/m², Vzz comes out as −0.28 (asymmetry 0.00) at Ag1. That isn't given as a value, since it changes much with the k-points.", "At Sc1, a coarser mesh of k-points changes the gradient by 7%.", "At Pd and Ag2, a coarser mesh of k-points may change the gradient by up to a quarter, or by 0.04 × 10²¹ V/m² where it is small."]}, "run_times": {"this_property": ["Our DFT code, r²SCAN single point with electric field gradients, 2 runs (10 atoms): 9 s (1,014 k-points) and 13 s (2,028 k-points) on 16 vCPUs (AMD EPYC)."]}}